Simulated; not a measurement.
{"what": "the N 1s, Si 2p and O 1s XPS lines at a defect", "defect": "N in place of Si", "passivant": "H", "place": "2.8 Å into the Si from interface 1, Si(001) under SiO₂", "stack": "SiO₂ on Si(001)", "series": ["XPS lines: H beside an impurity on one Si site of Si (at Si102) in a stack of SiO₂ on Si(001), by the impurity"], "model": "The clean cell has 258 atoms and is 12.2 × 12.2 Å in the plane. It repeats 18 Å of Si and 12 Å of amorphous SiO₂, with no vacuum. In the plane the Si has r²SCAN's lattice constant (a = 5.444 Å). The film is one small, fully bonded network of about 2.3 g/cm³, which stands in for the glass. The channel's atoms with one, two and three bonds to O number 2, 6 and 2 at interface 1, and 4, 5 and 2 at interface 2. The cell is one of 48 networks that were annealed by switching bonds under a model of springs, with six H atoms on chosen sorts of site. The learned potential PET-MAD relaxed the lowest, and r²SCAN chose among eight for a low energy, a clean gap, a small field in the channel and a usual density. The cell was aged until 47 anneals and pushes with PET-MAD proposed nothing that r²SCAN put 0.01 eV lower. r²SCAN then relaxed its atoms and its period. A real interface has many local structures, and this is only one.", "method": "XPS binding energies by ΔSCF in VASP 6.6.1, with plane waves to 420 eV and PAW potentials, in the screened hybrid HSE06, the meta-GGA r²SCAN and the GGA PBEsol, each self-consistent. A binding energy is the total energy with one core electron taken from one atom, less the ground state's, with the atoms held. The valence electrons relax about the hole. The hole is spherical and has no spin, and the other core electrons are frozen, so there are no multiplets, spin–orbit splittings, satellites or widths. The structures were relaxed beforehand in our DFT code's HSE06. The runs have the one k-point (¼, ¼, ¼). The electron leaves the cell, and the hole's periodic images are removed by this study's own solution of Komsa and Pasquarello's model, with the layers' calculated optical permittivities. That leaves a lone hole at its nearest interface, with the thick layer on each side going on for ever, and with any layer of under 8.5 Å between them as it is. No layer has free carriers. The defect has the lowest form that a search found near its site, from starts that were built by rule or proposed by learned potentials. It's named as it was built, and its bonds show what it became. Only a few of the added and near atoms have a hole. Most near ones were picked for a bond to an added atom or for the largest change of their potential in our DFT code, so they aren't typical. Each charge has the spin that a search for lower electronic states found in our DFT code, and keeps it with the hole. Of the charges that stayed at the defect, those given are up to three that HSE06 has lowest as the Fermi level crosses the gap of Si, with the one at its top, and the neutral one of a bare O vacancy. None under −4 was tried, and those over +4 only for some impurities and added protons. The defect's own images are removed by that model too, with static permittivities, and its cell is lined up with the clean stack at the far atoms. The PAW files are H, N, O and Si_GW. VASP's warning from BRMIX comes once, as a charged cell's run starts from neutral atoms' densities, and is harmless there. Where mixing didn't settle, a run went on by direct minimisation, and any error from FEXCP is that first try's.", "known_errors": "Against measurements, this study's HSE06 values (r²SCAN's at metals) were off on average by 0.32 eV (28.4%) in 55 shifts of atoms at interfaces or defects (with the right sign in 50 of the 51 of 0.3 eV or more), 0.33 eV (12.1%) in 16 shifts between layers (with the right sign in 16 of the 16 of 0.3 eV or more) and 0.42 eV (42% of a typical shift of 1 eV) in 38 lines counted from another element's or from a metal's Fermi level. Our marks are 25% with nine right signs in ten for each of the first two groups, and 0.5 eV for the third. By those, the first misses. Without GeO₂'s values, whose miss led us to change Ge's PAW file, the first group was 0.29 eV (26.6%) off, and the first misses. 49 more measured values have no calculated one. A measured peak's assignment to a bonding is itself often inferred, and some were measured on another shell, as Ga's and Ge's 3d. Of the shifts in the first two groups, Si's 36 were 0.20 eV (10.8%) off; O's 12 were 0.50 eV (32.1%) off. As a test of the frozen core, HSE06's shifts between gas molecules were set against all-electron ΔSCF in PySCF: N 1s was, on average over 5 shifts, 0.07 eV (2%) off; Si 2p was, on average over 5 shifts, 0.26 eV (12%) too large; O 1s was, on average over 15 shifts, 0.02 eV (1%) off. In r²SCAN, a cell of twice the area moved six shifts in three clean stacks by up to 0.04 eV (4% of a shift of 1 eV), and a 4 × 4 mesh of k-points by up to 0.01. A shift between two layers includes this model's interface dipole. Its error can only be judged from the band offsets, which have the functional's own error too. In our DFT code's HSE06 its barrier for holes from Si into amorphous SiO₂, as a mean over its interfaces, is 0.74 eV (17%) under the median of 4 laboratories' measurements. Over this study's defects the size checks average 0.02, 0.03 and 0.07 eV at charges 0, ±1 and ±2 (about 9, 3 and 6% of the initial-state changes), though far-reaching forms have none. At ±3 and ±4, where few have one, the correction for the defect's images averages 0.4 eV (25%). No higher charge has one, so those are the least sure. ", "conventions": "A shift is positive where the binding energy is higher, and counts from a layer's mean line in the clean stack: Si 2p from that of the Si and O 1s from that of the amorphous SiO₂. A mean line is that of the layer's regular inner atoms, with their mean initial state and the mean screening of up to three of them. A shift's initial-state part is that of the core's Kohn–Sham level in the ground state, and its final-state part is the rest, which comes from how the hole is screened. Each binding energy is calculated as a difference from the same line in a gas, and put on an absolute scale by the measured N 1s at 405.56 eV in NH₃ (as given in Huang, J. Chem. Theory Comput., 20, 7990, 2024), Si 2p at 107.3 eV in SiH₄ (as given in Ozaki, arXiv:1607.05544, 2016) and O 1s at 539.9 eV in H₂O (as given in Huang, J. Chem. Theory Comput., 20, 7990, 2024). A shift uses no measured value. The valence edge of Si is its bulk's, at the layer's middle in the clean stack, in each functional's own bands, and a crystal's includes spin–orbit coupling. Its distance from this cell's last filled level is our DFT code's, with r²SCAN's for PBEsol. A measurement from the Fermi level is higher by that level's height over the edge. An IAO charge is an atom's charge in our DFT code's intrinsic atomic orbitals, in HSE06, without the hole. Atoms keep their numbers in the clean stack. A depth counts from the plane that divides two layers, which an interface's own atoms can lie on either side of. Both interfaces are Si(001) under SiO₂. Added atoms follow the last. A change is an atom's binding energy with the defect, less its own in the clean stack. Places in Å count from the defect's centre, with z across the layers.", "mean_lines_of_the_clean_stack": [{"line": "Si 2p", "layer": "Si", "inner_atoms": 90, "of_which_a_hole_counts_in_the_mean": 1, "shift_eV": "the zero", "Si 2p binding energy from the valence edge of Si, eV": {"HSE06": 99.15, "r²SCAN": 99.29, "PBEsol": 99.62}, "standard_deviation_of_their_initial_state_shifts_in_PBEsol_eV": 0.07, "slope_of_the_layer's_initial_state_shifts_along_z_in_PBEsol_eV_per_nm": 0.03, "part of the line that is screening by the other layers, in the continuum model, eV": 0.02}, {"line": "Si 2p", "layer": "amorphous SiO₂", "inner_atoms": 23, "of_which_a_hole_counts_in_the_mean": 3, "shift_eV": {"HSE06": 4.09, "r²SCAN": 4.21, "PBEsol": 3.82}, "Si 2p binding energy from the valence edge of Si, eV": {"HSE06": 103.24, "r²SCAN": 103.5, "PBEsol": 103.43}, "standard_deviation_of_their_initial_state_shifts_in_PBEsol_eV": 0.13, "slope_of_the_layer's_initial_state_shifts_along_z_in_PBEsol_eV_per_nm": 0.11, "part of the line that is screening by the other layers, in the continuum model, eV": -0.22}, {"line": "O 1s", "layer": "amorphous SiO₂", "inner_atoms": 42, "of_which_a_hole_counts_in_the_mean": 3, "shift_eV": "the zero", "O 1s binding energy from the valence edge of Si, eV": {"HSE06": 532.3, "r²SCAN": 532.63, "PBEsol": 532.79}, "standard_deviation_of_their_initial_state_shifts_in_PBEsol_eV": 0.1, "slope_of_the_layer's_initial_state_shifts_along_z_in_PBEsol_eV_per_nm": 0.11, "part of the line that is screening by the other layers, in the continuum model, eV": -0.22}], "the_same_atoms_in_the_clean_stack": [{"atom": "Si114", "place": "2.3 Å into the Si from interface 1", "bonds_angstrom": {"Si121": 2.324, "Si104": 2.358, "Si102": 2.38, "Si125": 2.388}, "iao_charge": -0.07, "Si 2p shift, eV": {"HSE06": 0.06, "r²SCAN": 0.05, "PBEsol": 0.04}, "parts_of_PBEsol's_shift_eV": {"initial_state": -0.05, "final_state": 0.09}}, {"atom": "Si94", "place": "5.1 Å into the Si from interface 1", "bonds_angstrom": {"Si105": 2.345, "Si82": 2.351, "Si102": 2.364, "Si85": 2.368}, "iao_charge": 0.0, "Si 2p shift, eV": {"HSE06": 0.04, "r²SCAN": 0.03, "PBEsol": 0.03}, "parts_of_PBEsol's_shift_eV": {"initial_state": 0.01, "final_state": 0.02}}, {"atom": "O189", "place": "0.3 Å into the Si from interface 1", "bonds_angstrom": {"Si158": 1.612, "Si121": 1.626}, "bond_angles_degrees": [137], "iao_charge": -0.93, "O 1s shift, eV": {"HSE06": -0.99, "r²SCAN": -1.0, "PBEsol": -0.99}, "parts_of_PBEsol's_shift_eV": {"initial_state": -0.05, "final_state": -0.94}}], "with_the_defect": [{"charge": "0", "net_spin_moment_mu_B": 0, "Fermi levels at which our DFT code's HSE06 has it lowest of the charges that stayed at the defect, in eV over the valence edge of Si where that layer comes nearest, in a gap of 1.13 eV": [0.0, 1.13], "place": "3.5 Å into the Si from interface 1", "new_bonds_angstrom": {"Si91–N259": 1.81, "Si94–N259": 1.82, "Si111–N259": 1.82, "Si114–H260": 1.48}, "atoms_with_a_hole": [{"atom": "N259", "which": "added", "place": "4.2 Å into the Si from interface 1", "bonds_angstrom": {"Si91": 1.806, "Si111": 1.817, "Si94": 1.82}, "bond_angles_degrees": [117, 120, 120], "iao_charge": -0.97, "N 1s binding energy from the valence edge of Si, eV": {"HSE06": 397.09, "r²SCAN": 397.28, "PBEsol": 397.57}}, {"atom": "Si114", "which": "bonded to the added H", "place": "2.0 Å into the Si from interface 1", "bonds_angstrom": {"H260": 1.482, "Si121": 2.315, "Si104": 2.321, "Si125": 2.353}, "iao_charge": -0.01, "Si 2p shift, eV": {"HSE06": -0.1, "r²SCAN": -0.09, "PBEsol": -0.14}, "parts_of_PBEsol's_shift_eV": {"initial_state": -0.46, "final_state": 0.32}, "change_eV": {"HSE06": -0.16, "r²SCAN": -0.14, "PBEsol": -0.18}, "parts_of_PBEsol's_change_eV": {"initial_state": -0.41, "final_state": 0.23}}, {"atom": "Si94", "which": "bonded to the added N", "place": "5.0 Å into the Si from interface 1", "bonds_angstrom": {"N259": 1.82, "Si82": 2.355, "Si85": 2.427, "Si105": 2.43}, "iao_charge": 0.42, "Si 2p shift, eV": {"HSE06": 0.98, "r²SCAN": 0.96, "PBEsol": 0.85}, "parts_of_PBEsol's_shift_eV": {"initial_state": 0.76, "final_state": 0.09}, "change_eV": {"HSE06": 0.94, "r²SCAN": 0.93, "PBEsol": 0.83}, "parts_of_PBEsol's_change_eV": {"initial_state": 0.75, "final_state": 0.08}}, {"atom": "O189", "which": "3.8 Å from the defect's centre", "place": "0.1 Å into the Si from interface 1", "bonds_angstrom": {"Si158": 1.603, "Si121": 1.616}, "bond_angles_degrees": [143], "iao_charge": -0.92, "O 1s shift, eV": {"HSE06": -1.03, "r²SCAN": -1.04, "PBEsol": -1.03}, "parts_of_PBEsol's_shift_eV": {"initial_state": -0.18, "final_state": -0.85}, "change_eV": {"HSE06": -0.04, "r²SCAN": -0.04, "PBEsol": -0.04}, "parts_of_PBEsol's_change_eV": {"initial_state": -0.13, "final_state": 0.09}}], "near_atoms_angstrom": {"N259": [-0.42, 0.73, -0.72], "H260": [0.42, -0.73, 0.72], "Si94": [1.2, 0.89, -1.52], "Si111": [-0.79, 1.87, 0.64], "Si91": [-1.78, -0.11, -1.58], "Si114": [0.78, -1.95, 1.47], "Si122": [0.89, 2.61, 2.15], "Si105": [3.23, 1.39, -0.27], "Si85": [2.1, -0.97, -2.81], "Si121": [-1.22, -2.41, 2.55], "Si109": [-3.63, -0.92, -0.3], "Si81": [-1.33, -2.08, -2.86], "Si104": [1.17, -3.63, -0.09], "O189": [-1.33, -1.05, 3.42], "Si125": [2.58, -1.15, 2.75], "Si82": [0.95, 2.69, -3.01], "Si115": [4.01, -0.37, 1.06], "Si101": [-1.49, 3.89, -0.41], "Si90": [-2.69, 1.5, -3.02]}, "PBEsol's initial-state changes of the near atoms' lines, with no hole, eV": {"Si94 2p": 0.75, "Si111 2p": 0.67, "Si91 2p": 0.64, "Si114 2p": -0.41, "Si122 2p": 0.04, "Si105 2p": 0.17, "Si85 2p": 0.13, "Si121 2p": -0.12, "Si109 2p": 0.05, "Si81 2p": 0.11, "Si104 2p": -0.09, "O189 1s": -0.13, "Si125 2p": -0.1, "Si82 2p": -0.09, "Si115 2p": 0.0, "Si101 2p": -0.11, "Si90 2p": -0.15}}], "agreement_of_the_functionals_on_the_changes": {"margin": 0.1, "all methods": {"on_each_atom's_sign": {"agree": 2, "disagree": 0, "too_close_to_tell": 1}, "on_each_pair's_order": {"agree": 2, "disagree": 0, "too_close_to_tell": 1}}, "r²SCAN against HSE06": {"on_each_atom's_sign": {"agree": 2, "disagree": 0, "too_close_to_tell": 1}, "on_each_pair's_order": {"agree": 2, "disagree": 0, "too_close_to_tell": 1}, "mean_difference": 0.00333, "mean_absolute_difference_as_percent_of_the_mean_size": 2.6, "mean_absolute_difference_in_changes_between_atoms_as_percent_of_their_mean_size": 2.7}, "PBEsol against HSE06": {"on_each_atom's_sign": {"agree": 2, "disagree": 0, "too_close_to_tell": 1}, "on_each_pair's_order": {"agree": 3, "disagree": 0}, "mean_difference": -0.0433, "mean_absolute_difference_as_percent_of_the_mean_size": 11.4, "mean_absolute_difference_in_changes_between_atoms_as_percent_of_their_mean_size": 10.0}}, "median minutes for one hole on 32 CPUs, with each functional starting from the last one's orbitals": {"PBEsol": 4.5, "r²SCAN": 5.2, "HSE06": 20.6}, "run_times": ["single points of the ground state in VASP, in PBEsol, then r²SCAN, then HSE06, 2 runs (258 to 259 atoms): 2,171 to 2,446 s each on 32 vCPUs (AMD EPYC, Intel Xeon).", "single points with a core hole in VASP, in PBEsol, then r²SCAN, then HSE06, 14 runs (258 to 259 atoms): 1,325 to 3,352 s each on 32 vCPUs (AMD EPYC, Intel Xeon)."]}